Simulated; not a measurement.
{"formula": "NiPd3Cu12", "space_group": "P4/mmm", "property": "relaxed structure and formation energy", "method": {"name": "r²SCAN", "program": "dft", "known_error": "On alloys and other crystals with few anions or none in our tests, it missed measured formation enthalpies by 0.05 eV per atom and volumes by 1.5% on average. Its competing phases and elements may have used any of our builds. Put on one zero, their energies agreed within 0.13 meV per atom in nine of ten, but about one magnetic run in fifty ended in another state."}, "notes": ["A learned potential took the relaxation's first steps, and DFT finished it. No distortion of lower symmetry was looked for, except any that an order of spins or orbitals brings, so the crystal may be unstable against one.", "The hull is built from a list of measured and predicted phases of these elements, in the same method. Most of those were relaxed by a learned potential and then loosely by DFT, which in a few left the potential's cell as it was.", "In our tests the cohesive energies of 22 transition metals missed by 0.4 eV per atom on average, and a compound carries its elements' errors in proportion.", "The states at the Fermi level are averaged over about 0.1 eV.", "A label such as Pd1 counts that element's sites, in the structure's order.", "The formation energy is relative to ferromagnetic fcc Ni, fcc Pd (ferromagnetic in r²SCAN, unlike the real metal; the moments lower that metal by about 10 meV per Pd atom) and fcc Cu.", "Our list of phases has no other structure of this formula, so none was compared."], "structure": {"cell": {"a": 3.65, "c": 14.5}, "sites": [["Ni", "1a", 0, 0, 0], ["Pd", "1b", 0, 0, 0.5], ["Pd", "2g", 0, 0, 0.2448], ["Cu", "1c", 0.5, 0.5, 0], ["Cu", "1d", 0.5, 0.5, 0.5], ["Cu", "2h", 0.5, 0.5, 0.2445], ["Cu", "4i", 0, 0.5, 0.1169], ["Cu", "4i", 0, 0.5, 0.3723]], "relaxed_in": "r²SCAN", "before_relaxation": {"source": "a calculated one from the Alexandria database", "space_group": "P4/mmm", "cell": {"a": 3.697, "c": 14.683}, "sites": [["Ni", "1a", 0, 0, 0], ["Pd", "1b", 0, 0, 0.5], ["Pd", "2g", 0, 0, 0.2448], ["Cu", "1c", 0.5, 0.5, 0], ["Cu", "1d", 0.5, 0.5, 0.5], ["Cu", "2h", 0.5, 0.5, 0.2445], ["Cu", "4i", 0, 0.5, 0.1171], ["Cu", "4i", 0, 0.5, 0.3723]]}}, "values": {"formation_energy_eV_per_atom": -0.063, "energy_above_hull_meV_per_atom": 13, "cohesive_energy_eV_per_atom": 4.04, "band_gap_eV": 0.0, "states_at_fermi_level_per_eV_per_atom": 0.42, "unenhanced_sommerfeld_coefficient_mJ_per_K2_per_mol_of_atoms": 0.99, "density_g_per_cm3": 9.8, "volume_Å3_per_atom": 12.07, "magnetic_order": "none", "dimensions_of_bonding": 3, "is_polar": false, "nearest_neighbours_Å": {"Cu–Cu": 2.49, "Ni–Cu": 2.49, "Pd–Cu": 2.58}, "neighbours": {"Ni": "12 Cu (8 at 2.49 and 4 at 2.58 Å) [cuboctahedron]", "Pd1 and Pd2": "12 Cu at 2.58 to 2.60 Å [cuboctahedron]", "Cu1": "8 Cu at 2.49 Å and 4 Ni at 2.58 Å [cuboctahedron]", "Cu2, Cu3 and Cu5": "4 Pd at 2.58 to 2.60 Å and 8 Cu at 2.58 to 2.60 Å [cuboctahedron]", "Cu4": "2 Ni at 2.49 Å, 8 Cu (2 at 2.49, 4 at 2.58 and 2 at 2.60 Å) and 2 Pd at 2.60 Å [cuboctahedron]"}, "shortest_distances_of_other_pairs_Å": {"Ni–Pd": 3.55, "Ni–Ni": 3.65, "Pd–Pd": 3.65}, "lowest_mixture_of_other_formulas": [{"formula": "PdCu3", "space_group": "P4/mmm", "share_of_atoms": 0.75, "formation_energy_eV_per_atom": -0.102, "structure_is_from": "the Materials Project"}, {"formula": "Cu", "share_of_atoms": 0.188}, {"formula": "Ni", "share_of_atoms": 0.062}], "energy_above_that_mixture_meV_per_atom": 13}, "notes_on_the_results": {"notes": ["The relaxed crystal is itself among the listed phases, one from Alexandria.", "No lower state came from starting with parallel or opposed spins."]}, "run_times": {"relaxation_and_ground_state": ["The learned potential PET-OMat, first guess at the structure, which DFT may not use (16 atoms): 7 s on 4 vCPUs (Intel Xeon).", "r²SCAN single point, 7 runs (16 atoms): from 21 s (196 k-points, light settings) to 48 s (196 k-points, spin-polarised, light settings) on 4 vCPUs (Intel Xeon), summing to 4.0 min.", "r²SCAN single point, 5 runs: from 32 s (32 atoms, 100 k-points, spin-polarised, light settings) to 87 s (32 atoms, 128 k-points, spin-polarised, light settings) on 16 vCPUs, summing to 4.2 min.", "r²SCAN relaxation (16 atoms, 196 k-points, 7 steps): 18 s on 16 vCPUs (Intel Xeon).", "r²SCAN single point with band energies (16 atoms, 256 k-points, bands at 130 k-points): 30 s on 16 vCPUs (Intel Xeon).", "Together these used 96 vCPU-minutes."]}}